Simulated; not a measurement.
{"formula": "BaMg2AgZn", "space_group": "I4mm", "property": "orbital make-up of the electronic states", "method": {"name": "r²SCAN, with Löwdin's projections of the states", "program": "our DFT code", "known_error": "In our tests on 61 crystals, our DFT code and VASP agreed within 0.05 eV on a centre and 1 point on a share nine times in ten, but another choice of orbitals often changes a share by 10 to 60% of itself, and typically moves a centre by 0.1 eV, or by 0.3 for an early metal's d and 0.7 for a metal's p."}, "notes": ["Our DFT code projects the states on free atoms' orbitals, made orthogonal by Löwdin's method, and our own script averages over energy, so counts and shares are approximate.", "A shell's centre is the mean energy of the middle 80% of its filled states, over all its element's atoms, and its marks are the means around their 10% and 90% points. Its count includes its share of the bonds, so a formally empty shell has one too.", "In our tests against measurement (in arXiv:1505.05245 and arXiv:2007.11150), r²SCAN put the d states of Zn and Cd 1.6 to 3.2 eV too high.", "Energies are from the Fermi level, and states are counted down to −12 eV, or −17 for Ba 5p and Zn 3d. A shell may have gaps between its marks, so its centre is a mean and needn't be a level. Weight in a distant band can pull a mark far out, and the centre too.", "Densities of states are of both spins, and are converged to about 5%, except beside narrow peaks and in dips. Those at the Fermi level are averaged over about 0.1 eV, so beside a steep edge they take in its tail.", "The empty d shell of Ba is projected on for the shares, and not for the counts.", "The d shell of Ba is wide enough to take in part of the neighbours' states, so its weight at the Fermi level can be too high.", "These states are calculated without spin–orbit coupling, which would split Ba 5p."], "caution": "Some of these results are doubtful; see the notes after them.", "structure": {"cell": {"a": 4.58, "c": 12.534}, "sites": [["Ba", "2a", 0, 0, 0], ["Mg", "4b", 0, 0.5, 0.2478], ["Ag", "2a", 0, 0, 0.3871], ["Zn", "2a", 0, 0, 0.6105]], "relaxed_in": "r²SCAN", "starting_structure": "a calculated one from the Open Quantum Materials Database"}, "values": {"filled_shells": {"Ba 5p": {"electrons_per_atom": 6.0, "centre_eV": -13.91, "lower_mark_eV": -14.0, "upper_mark_eV": -13.8}, "Ag 4d": {"electrons_per_atom": 9.9, "centre_eV": -5.17, "lower_mark_eV": -5.4, "upper_mark_eV": -4.9}, "Zn 3d": {"electrons_per_atom": 10.0, "centre_eV": -7.35, "lower_mark_eV": -7.4, "upper_mark_eV": -7.3}}, "states_at_the_fermi_level_per_eV_per_atom": 0.69, "mean_states_per_eV_per_atom_in_ranges_from_the_fermi_level": {"−1.5 to 0 eV": 0.43, "−0.3 to 0 eV": 0.59, "0 to 0.3 eV": 0.74, "0 to 1.5 eV": 0.55}, "shares_at_the_fermi_level_percent": {"Ba 5d": 36, "Ag 4d": 1, "the rest": 63}, "states_at_the_fermi_level_per_eV_per_atom_of_its_element": {"Ba 5d": 1.22, "Ag 4d": 0.03, "Zn 3d": 0.005}}, "ground_state": {"method": "r²SCAN", "program": "our DFT code", "energy_above_hull_meV_per_atom": 27, "magnetic_order": "none"}, "notes_on_the_results": {"notes": ["Within 1.5 eV of the Fermi level the density of states, per eV and atom and averaged over about 0.1 eV, is highest (0.75) at +0.10 eV. It stays above half of that from −1.23 to +1.23 eV. Within 1.5 eV of the Fermi level it is lowest (0.25) at +1.40 eV.", "The rest of the states lies in shells that aren't named, such as most elements' outer s, or in no orbital, as between the atoms. At the Fermi level it is so large that the named shells are a poor description. Most metals' empty p shells aren't projected on, so their neighbours' counts and shares take in part of that weight."]}, "run_times": {"this_property": ["Our DFT code, r²SCAN single point with density of states, 2 runs (5 atoms, 8×8×8 k-mesh, 15×15×15 k-mesh for the density of states): 47 to 54 s each on 4 vCPUs (AMD EPYC).", "Of these, the runs added for the analysis of the shells (methods run: r²SCAN) used 3.1 vCPU-minutes.", "Of these, the runs added for the analysis of the Fermi level (methods run: r²SCAN) used 3.6 vCPU-minutes.", "A calculation may also rest on runs that weren't added for it."]}}